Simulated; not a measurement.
{"formula": "La9Mg3Co2", "space_group": "P-3m1", "property": "a calculation that gave no result", "of": {"calculation": "magnetocrystalline anisotropy", "settings": {"functional": "r2SCAN", "self-consistent": false}}, "method": {"name": "magnetocrystalline anisotropy, for the crystal as relaxed in r²SCAN", "program": "dft"}, "notes": ["The remaining notes are on the crystal's structure and ground state.", "r²SCAN puts the magnetic metals Cr, Fe and Co too low in energy beside many of their compounds, so one that has been made can seem unstable, most of all where that element is among its competing phases."], "caution": "The crystal's structure or ground state is in some doubt; see the notes after the results.", "structure": {"cell": {"a": 7.561, "c": 9.235}, "sites": [["La", "3e", 0.5, 0, 0], ["La", "6i", 0.1645, 0.8355, 0.3333], ["Mg", "1a", 0, 0, 0], ["Mg", "2d", "1/3", "2/3", 0.6572], ["Co", "2d", "1/3", "2/3", 0.1721]], "relaxed_in": "r²SCAN", "starting_structure": "a calculated one from the Alexandria database"}, "ground_state": {"method": "r²SCAN", "program": "dft", "energy_above_hull_meV_per_atom": 53, "magnetic_order": "ferromagnetic", "kind_of_order_is_decided_in_this_method": false}, "notes_on_the_results": {"notes": ["The anisotropy is not settled, since the spins' response to spin–orbit coupling could not be solved.", "The remaining notes are on the crystal's structure and ground state.", "The magnetic order is undecided, since the lowest states are too close to rank with confidence. DFT often gives a metal weak moments that the real one lacks, so this one's may not be real."]}, "run_times": {"this_calculation": ["r²SCAN single point with force-theorem magnetic anisotropy, stopped by an error (14 atoms, 100 k-points, spin-polarised): 82 s on 16 vCPUs (Intel Xeon)."]}}